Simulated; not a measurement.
{"property": "capture of carriers at a defect's level", "host": "bulk hexagonal BN", "formula": "BN", "space_group": "P6_3/mmc", "defect": "a vacancy of B", "symbol": "v_B", "level": "(0/-1)", "series": ["Capture at the levels of v_B in bulk hexagonal BN", "Capture at the (0/-1) level of v_B in bulk hexagonal BN, alone and with a neighbouring defect", "Capture at the (0/-1) level of defects on a site of B in bulk hexagonal BN", "Capture at the (0/-1) level of a vacancy on a cation's site, in several hosts"], "method": "Every value is calculated by DFT, and not measured, in our plane-wave PAW DFT code. Each is under its method's name: the screened hybrid HSE06; DD-r²SCAN, which is r²SCAN with a share of 1/ε∞ = 0.262 of unscreened exact exchange; the middle-range hybrid HISS; or plain r²SCAN, whose gap is too narrow. The cell has 168 sites, on the measured lattice (Wyckoff, Crystal Structures, volume 1, 1963), with one mean-value k-point and smooth cutoffs centred on 480 eV (HSE06 and HISS) and 510 eV (DD-r²SCAN and r²SCAN). Each charge's start came from a search of many sites, shapes and spins in r²SCAN and HSE06, on an earlier build. HSE06 relaxed those starts. To find two states that a downhill path joins, one charge's structure is then given the other charge and relaxed. Each method relaxed both states at those spins, and followed each along the line through the minima, with closed shells kept unpolarised. Lower electronic states were searched for at both minima's structures, and not at the other points. The points take a looser SCF tolerance than the default, which moved a test's energy by under 0.2 meV. Where the carrier leaves its orbital on the defect, the difference of the two curves is extended as a straight line. Levels have Kumagai and Oba's correction (Phys. Rev. B 89, 195205), and count from that method's own band edges. The ions beyond the cell are added, as a second vibration that a point charge displaces, to the relaxation energies, Huang–Rhys factors, light, barriers and cross-sections. Cross-sections follow Alkauskas, Yan and Van de Walle (Phys. Rev. B 90, 075202), on each method's anharmonic curves. All take HSE06's electron–phonon coupling with the bands within 26 meV of the edge, uncorrected for the cell's charge, and a point charge's Sommerfeld factor at HSE06's harmonic mean mass. That analysis is by our own code. There is no spin–orbit coupling, dispersion term, vibrational entropy or narrowing of the gap by vibrations.", "lab_check": {"result": "This kind missed most of the marks that were set before it was compared with measurements. Only its levels passed. The figures are HSE06's, mostly for Si, Ge and GaN, and no gate oxide or silicon nitride was checked.", "levels": "Passed in HSE06 and DD-r²SCAN, and missed in the other two. 55 of 57 were found, and missed by 0.13 eV on average (10% of the gap), and by up to 0.67. DD-r²SCAN's missed by 0.13, HISS's by 0.18 and r²SCAN's by 0.28. Differences within a host missed by 0.14 eV, which is 90% of their mean size, though those over 0.2 eV had the right sign in 93% of pairs. The only three in oxides (Ga₂O₃ and ZnO) were all about 0.4 eV too shallow (34 to 71% of their depth). HSE06's gaps of GaN and AlN are 8% too narrow, and the other hybrids' 5 to 16% too wide. Oxides' gaps may be further off.", "relaxation_energies": "Missed. 20 were too large by 0.17 eV on average (53% of the measured mean), as an offset and not a factor, and the other hybrids' were larger still. In GaN about 0.07 eV of that comes from how the measured ones are defined. Changes within a host were good to 28%, and those over 0.1 eV had the right sign in 96% of pairs. Ten phonon energies were 37% too low, largely as they leave out the ions beyond the cell.", "light": "Missed. All 16 energies were too low, by 0.45 eV on average (17%; DD-r²SCAN's missed by 12% and HISS's by 11%) and by up to 1.3 in ZnO, though changes over 0.2 eV within a host all had the right sign. Ten widths in GaN were within 11% on average, but their order was unreliable.", "cross_sections": "Missed badly. 30 of 44 got a value. The 16 that release under three times their relaxation energy were off by a median factor of 10, and by up to 10⁵. The other 14 were off by a median factor of about 6,000, and by up to 10¹⁰ or more, nearly all too low, as were all 7 at attractive centres.", "barriers": "Missed. The cross-sections' own had a value for only 11, which missed by 0.02 eV on average, or as much as their size. Of the 16 classical barriers on the curves, 8 were under 0.1 eV, and the rest were 0.12 to 2.3 eV. So a high barrier or a small cross-section here doesn't show that the real capture is slow."}, "known_error": "A random sample, of 69 levels of 25 defects, was repeated in HSE06 in a cell about twice as large, at one k-point. In gaps over 2 eV the levels moved by 0.3% of the gap on average, the relaxation energies by 1.5% of their mean and the barriers by 5% of theirs. In narrower gaps those were 1.3%, 7% and 27%, the last mostly in a few cases. Cross-sections typically moved under twofold, but at worst by over 10⁵ (in Ge). By the later, fuller set of those repeats, about one in nine distances between the minima, and one in seven Huang–Rhys factors, moved by 10% or more. Searching 26 crossings in all coordinates changed their barriers by about 20% of their mean, and lowered 5 by over 0.1 eV. In a small cell, VASP's HSE06 repeated 172 sums of the two relaxation energies to 0.3% of their mean in the wider gaps, and to 0.5% in the narrower. In one more it ended in another electronic state, and was 55% higher. A barrier that rests on an extended curve is rough. Searching 61 defects again, with three times the random moves, found a lower state at 7 of their 183 stable charges (4%).", "definitions": "Q is the mass-weighted distance along the straight line from the higher charge's minimum (x = 0) to the lower's (x = 1). A charge's relaxation energy is its energy at the other's structure above its own minimum. Its phonon energy is from the cell's curvature along Q about that minimum, and its Huang–Rhys factor counts the phonons in its relaxation. A barrier on the curves is the least classical energy at which the two states meet, with the carrier at its band's edge. Tunnelling or a crossing off the line can make a real activation energy far lower, and a repulsive centre's field adds to it. Marcus's is (released − λ)²/4λ, for the mean relaxation energy λ, where the two are within twofold. A capture is inverted if it releases more than the final charge's relaxation energy. Light's energies are vertical ones, between the level and that band's edge. They're given where they lie in the gap and both charges keep the carrier on the defect, and don't show that it glows. A width is at half height, for a Gaussian. It takes one vibration along the line for all those in the cell, and so is narrower than they would give wherever soft and stiff ones both take part. A cross-section is for direct capture by many phonons alone, into one final structure, and is the coefficient over √(3kT/m), with the density-of-states mass. It leaves out capture through excited or hydrogen-like states, other vibrations, Auger capture and light, so a real one can be far larger. The carrier is taken to be in its band, though many oxides trap holes by themselves. A host's atom between the sites, with an empty site beside it, has sometimes just swung aside by about 1 Å, with its bonds whole. A small v is a vacancy.", "notes_with_values_in_HSE06_unless_they_name_another_method": ["Some of these results are doubtful; see the notes after them."], "band_gap_eV": {"HSE06": 5.54, "DD-r²SCAN": 6.74, "HISS": 6.26, "r²SCAN": 4.79}, "level_above_valence_band_eV": {"HSE06": 1.6, "DD-r²SCAN": 2.47, "HISS": 2.37, "r²SCAN": 1.05}, "distance_between_the_minima_u½Å": {"HSE06": 0.8, "DD-r²SCAN": 0.79, "HISS": 0.81, "r²SCAN": 0.67}, "longest_move_of_an_atom_Å": {"HSE06": 0.1, "DD-r²SCAN": 0.1, "HISS": 0.1, "r²SCAN": 0.08}, "part_of_each_relaxation_energy_from_ions_beyond_the_cell_eV": 0.12, "states": [{"charge": 0, "net_spin_μB": 1, "structure_in_HSE06": "A 3-fold site of B is empty.", "relaxation_energy_eV": {"HSE06": 0.44, "DD-r²SCAN": 0.49, "HISS": 0.5, "r²SCAN": 0.39}, "phonon_energy_meV": {"HSE06": 65, "DD-r²SCAN": 71, "HISS": 71, "r²SCAN": 72}, "Huang_Rhys_factor": {"HSE06": 5.6, "DD-r²SCAN": 5.8, "HISS": 6.1, "r²SCAN": 4.4}}, {"charge": -1, "net_spin_μB": 2, "structure_in_HSE06": "A 3-fold site of B is empty.", "relaxation_energy_eV": {"HSE06": 0.44, "DD-r²SCAN": 0.48, "HISS": 0.5, "r²SCAN": 0.4}, "phonon_energy_meV": {"HSE06": 65, "DD-r²SCAN": 70, "HISS": 70, "r²SCAN": 72}, "Huang_Rhys_factor": {"HSE06": 5.6, "DD-r²SCAN": 5.9, "HISS": 6.1, "r²SCAN": 4.5}}], "electron_capture": {"reaction": "v_B(0) + e⁻ → v_B(-1)", "centre": "neutral", "energy_released_eV": {"HSE06": 3.95, "DD-r²SCAN": 4.27, "HISS": 3.89, "r²SCAN": 3.74}, "barrier_on_the_curves_eV": {"HSE06": "over 2.5", "DD-r²SCAN": "over 2.5", "HISS": "over 2.5", "r²SCAN": "over 2.5"}, "Marcus's_barrier_eV": {"HSE06": "over 2.5", "DD-r²SCAN": "over 2.5", "HISS": "over 2.5", "r²SCAN": "over 2.5"}, "emitted_light_eV": {"HSE06": 3.5, "DD-r²SCAN": 3.78, "HISS": 3.39, "r²SCAN": 3.34}, "its_width_at_0_K_eV": {"HSE06": 0.49, "DD-r²SCAN": 0.52, "HISS": 0.52, "r²SCAN": 0.49}, "absorbed_light_that_frees_the_carrier_eV": {"HSE06": 4.39, "DD-r²SCAN": 4.75, "HISS": 4.4, "r²SCAN": 4.12}, "doubts_on_the_cross_section": "In HSE06 the capture releases over three times its relaxation energy, where one vibration gives far too little, and other routes usually take over. The coupling along the line is very weak, as it is where symmetry forbids it, so other vibrations, or a band just past the edge, may carry the capture.", "direct_multiphonon_cross_section_at_300_K_cm²": {"HSE06": "under 1e-24", "DD-r²SCAN": "under 1e-24", "HISS": "under 1e-24", "r²SCAN": "under 1e-24"}, "in_HSE06": {"coupling_eV_per_u½Å": 0.0002, "coupling_taken_at": "v_B(-1)", "Sommerfeld_factor_at_300_K": 1.0}}, "hole_capture": {"reaction": "v_B(-1) + h⁺ → v_B(0)", "centre": "attractive", "energy_released_eV": {"HSE06": 1.6, "DD-r²SCAN": 2.47, "HISS": 2.37, "r²SCAN": 1.05}, "barrier_rests_on_an_extended_curve_in": "DD-r²SCAN", "Marcus's_barrier_eV": {"HSE06": 0.75, "DD-r²SCAN": 2.03, "HISS": 1.73, "r²SCAN": 0.28}, "emitted_light_eV": {"HSE06": 1.16, "DD-r²SCAN": 1.98, "HISS": 1.86, "r²SCAN": 0.66}, "its_width_at_0_K_eV": {"HSE06": 0.49, "DD-r²SCAN": 0.52, "HISS": 0.52, "r²SCAN": 0.48}, "absorbed_light_that_frees_the_carrier_eV": {"HSE06": 2.04, "DD-r²SCAN": 2.95, "HISS": 2.87, "r²SCAN": 1.45}, "doubts_on_the_cross_section": "In HSE06 the capture releases over three times its relaxation energy, where one vibration gives far too little, and other routes usually take over. The coupling along the line is very weak, as it is where symmetry forbids it, so other vibrations, or a band just past the edge, may carry the capture. An attractive centre often captures much faster through its hydrogen-like states.", "direct_multiphonon_cross_section_at_300_K_cm²": {"HSE06": 6.6e-21, "DD-r²SCAN": "under 1e-24", "HISS": 3.3e-24, "r²SCAN": 5.1e-19}, "in_HSE06": {"coupling_eV_per_u½Å": 0.0004, "coupling_taken_at": "v_B(0)", "Sommerfeld_factor_at_300_K": 37.0, "coefficient_at_300_K_cm³_per_s": 5e-14, "cross_section_cm²": {"150 K": 1e-20, "450 K": 6.9e-21}, "its_activation_energy_near_300_K_eV": -0.01}}, "agreement_between_methods": {"the_level_lies": {"in the gap's lower half": "HSE06, DD-r²SCAN, HISS and r²SCAN"}, "the_lower_barrier_on_the_curves_is": {"the hole's": "HSE06, DD-r²SCAN, HISS and r²SCAN"}, "the_electron's_capture_is": {"inverted": "HSE06, DD-r²SCAN, HISS and r²SCAN"}, "the_hole's_capture_is": {"inverted": "HSE06, DD-r²SCAN, HISS and r²SCAN"}, "range_of_λ_among_the_hybrids_as_percent_of_its_mean": 13}, "atoms_in_HSE06": {"bonds_and_near_distances_that_change_most_Å_from_0_to_-1": ["N3–N2 2.824 → 2.642", "N1–N3 2.767 → 2.641", "N1–N2 2.767 → 2.641", "B6–N9 1.450 → 1.471", "N8–B5 1.450 → 1.471", "N4–B3 1.433 → 1.449", "B4–N5 1.433 → 1.449", "B1–N6 1.455 → 1.471", "B2–N7 1.455 → 1.471"], "shortest_distances_between_a_vacancy's_neighbours_Å": ["N–N 2.77 → 2.64 (2.50 in the perfect crystal)", "N–N 2.77 → 2.64 (2.50 in the perfect crystal)", "N–N 2.82 → 2.64 (2.50 in the perfect crystal)"], "columns": "atom | place at x = 0, in Å from the defect's middle | move to x = 1, in Å | moments at x = 0 and 1, in μB | Bader charges likewise", "nearest_atoms": ["N1 | 0.00 -1.60 0.00 | 0.00 0.07 0.00 | -0.67 0.54 | -1.58 -1.78", "N2 | 1.41 0.78 0.00 | -0.09 -0.03 0.00 | 0.72 0.54 | -1.60 -1.79", "N3 | -1.42 0.78 0.00 | 0.09 -0.03 0.00 | 0.72 0.54 | -1.60 -1.79", "B1 | 1.25 2.18 0.00 | -0.01 -0.03 0.00 | 0.04 0.03 | 2.29 2.28", "B2 | -1.25 2.18 0.00 | 0.01 -0.03 0.00 | 0.04 0.03 | 2.29 2.28", "B3 | 1.28 -2.19 0.00 | -0.04 0.02 0.00 | -0.04 0.03 | 2.29 2.28", "B4 | -1.29 -2.19 0.00 | 0.04 0.02 0.00 | -0.04 0.03 | 2.29 2.28", "B5 | 2.54 -0.04 0.00 | -0.06 0.03 0.00 | 0.04 0.03 | 2.29 2.28", "B6 | -2.55 -0.04 0.00 | 0.06 0.03 0.00 | 0.04 0.03 | 2.29 2.28", "N4 | 2.53 -1.48 0.00 | -0.01 0.01 0.00 | 0.00 0.01 | -2.29 -2.29", "N5 | -2.54 -1.48 0.00 | 0.01 0.01 0.00 | 0.00 0.01 | -2.29 -2.29", "N6 | 2.52 2.88 0.00 | -0.01 0.00 0.00 | 0.04 0.03 | -2.25 -2.27", "N7 | -2.52 2.88 0.00 | 0.01 0.00 0.00 | 0.04 0.03 | -2.25 -2.27", "N8 | 3.78 0.71 0.00 | -0.02 0.00 0.00 | 0.04 0.03 | -2.26 -2.27", "N9 | -3.79 0.71 0.00 | 0.02 0.00 0.00 | 0.04 0.03 | -2.26 -2.27"]}, "curves_in_HSE06": {"columns": "x | Q in u½Å | the cell's energy in eV above its own minimum, of v_B(0) | of v_B(-1). Brackets mark a point that the curve leaves out, as one charge's electrons are changing their state there or before it, and a dash one that wasn't obtained.", "points": ["-2.76 | -2.21 | 2.603 | 4.701", "-2.03 | -1.63 | 1.403 | 3.049", "-1.34 | -1.08 | 0.604 | 1.805", "-0.65 | -0.52 | 0.142 | 0.896", "0.00 | 0.00 | 0.000 | 0.325", "0.25 | 0.20 | 0.020 | 0.183", "0.50 | 0.40 | 0.081 | 0.081", "0.75 | 0.60 | 0.182 | 0.020", "1.00 | 0.80 | 0.323 | 0.000", "1.65 | 1.33 | 0.870 | 0.139", "2.36 | 1.89 | 1.743 | 0.600", "3.08 | 2.46 | 2.836 | 1.403", "3.82 | 3.06 | 4.130 | 2.607"]}, "host_crystal": {"primitive_cell_Å": ["2.5040 0.0000 0.0000", "-1.2520 2.1685 0.0000", "0.0000 0.0000 6.6610"], "supercell_matrix": [[-2, 3, -1], [-2, 3, 1], [5, 3, -1]], "nearest_image_Å": 12.8, "means_over_directions_in_r²SCAN": {"optical_permittivity": 3.82, "static_permittivity": 5.16, "mean_longitudinal_optical_phonon_meV": 189}, "masses_of_one_band_and_valley_in_HSE06": {"electron": {"density_of_states": 1.2, "harmonic_mean": 0.63}, "hole": {"density_of_states": 2.4, "harmonic_mean": 1.3}}}, "notes_on_the_results": {"notes_with_values_in_HSE06_unless_they_name_another_method": ["v_B(0) has opposed moments, and may be a broken-symmetry stand-in for its true spin state."]}, "run_times": ["HSE06 relaxation and search for lower electronic states in our DFT code, 3 runs (167 atoms): 16 to 23 s each on one H100.", "HSE06 in our DFT code: both charges' relaxations, the points of both curves, and the searches for lower electronic states (167 atoms): 129 s on one H100.", "HSE06 relaxation of the perfect supercell, and band edges in the primitive cell, in our DFT code (168 atoms): 11 s on one H200.", "HSE06 electron–phonon couplings with the band edges in our DFT code (167 atoms): 183 s on one H100.", "DD-r²SCAN in our DFT code: both charges' relaxations, the points of both curves, and the searches for lower electronic states (167 atoms): 189 s on one H100.", "DD-r²SCAN relaxation of the perfect supercell, and band edges in the primitive cell, in our DFT code (168 atoms): 18 s on one H200.", "HISS in our DFT code: both charges' relaxations, the points of both curves, and the searches for lower electronic states (167 atoms): 171 s on one H100.", "HISS relaxation of the perfect supercell, and band edges in the primitive cell, in our DFT code (168 atoms): 29 s on one H100.", "r²SCAN in our DFT code: both charges' relaxations, the points of both curves, and the searches for lower electronic states (167 atoms): 490 s on 32 vCPUs (AMD EPYC 9755).", "r²SCAN relaxation of the perfect supercell, and band edges in the primitive cell, in our DFT code (168 atoms): 11 s on 32 vCPUs (AMD EPYC)."]}